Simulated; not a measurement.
{"property": "capture of carriers at a defect's level", "host": "monoclinic HfO₂", "formula": "HfO2", "space_group": "P2_1/c", "defect": "Mg on a site of Hf next to Ta on a site of Hf", "symbol": "Mg_Hf–Ta_Hf", "level": "(+1/0)", "series": ["Capture at the levels of Mg_Hf–Ta_Hf in monoclinic HfO₂", "Capture at the (+1/0) level of Mg_Hf in monoclinic HfO₂, alone and with a neighbouring defect", "Capture at the (+1/0) level of Ta_Hf in monoclinic HfO₂, alone and with a neighbouring defect"], "method": "Every value is calculated by DFT, and not measured, in our plane-wave PAW DFT code. Each is under its method's name: the screened hybrid HSE06; DD-r²SCAN, which is r²SCAN with a share of 1/ε∞ = 0.22 of unscreened exact exchange; the middle-range hybrid HISS; or plain r²SCAN, whose gap is too narrow. The cell has 144 sites, on r²SCAN's lattice, with one mean-value k-point and smooth cutoffs centred on 510 eV (HSE06 and HISS) and 540 eV (DD-r²SCAN and r²SCAN). Each charge's start came from a search of many sites, shapes and spins in r²SCAN and HSE06, on an earlier build. HSE06 relaxed those starts. To find two states that a downhill path joins, one charge's structure is then given the other charge and relaxed. Each method relaxed both states at those spins, and followed each along the line through the minima, with closed shells kept unpolarised. Lower electronic states were searched for at both minima's structures, and not at the other points. The points take a looser SCF tolerance than the default, which moved a test's energy by under 0.2 meV. Where the carrier leaves its orbital on the defect, the difference of the two curves is extended as a straight line. Levels have Kumagai and Oba's correction (Phys. Rev. B 89, 195205), and count from that method's own band edges. The ions beyond the cell are added, as a second vibration that a point charge displaces, to the relaxation energies, Huang–Rhys factors, light, barriers and cross-sections. Cross-sections follow Alkauskas, Yan and Van de Walle (Phys. Rev. B 90, 075202), on each method's anharmonic curves. All take HSE06's electron–phonon coupling with the bands within 26 meV of the edge, uncorrected for the cell's charge, and a point charge's Sommerfeld factor at HSE06's harmonic mean mass. That analysis is by our own code. There is no spin–orbit coupling, dispersion term, vibrational entropy or narrowing of the gap by vibrations.", "lab_check": {"result": "This kind missed most of the marks that were set before it was compared with measurements. Only its levels passed. The figures are HSE06's, mostly for Si, Ge and GaN, and no gate oxide or silicon nitride was checked.", "levels": "Passed in HSE06 and DD-r²SCAN, and missed in the other two. 55 of 57 were found, and missed by 0.13 eV on average (10% of the gap), and by up to 0.67. DD-r²SCAN's missed by 0.13, HISS's by 0.18 and r²SCAN's by 0.28. Differences within a host missed by 0.14 eV, which is 90% of their mean size, though those over 0.2 eV had the right sign in 93% of pairs. The only three in oxides (Ga₂O₃ and ZnO) were all about 0.4 eV too shallow (34 to 71% of their depth). HSE06's gaps of GaN and AlN are 8% too narrow, and the other hybrids' 5 to 16% too wide. Oxides' gaps may be further off.", "relaxation_energies": "Missed. 20 were too large by 0.17 eV on average (53% of the measured mean), as an offset and not a factor, and the other hybrids' were larger still. In GaN about 0.07 eV of that comes from how the measured ones are defined. Changes within a host were good to 28%, and those over 0.1 eV had the right sign in 96% of pairs. Ten phonon energies were 37% too low, largely as they leave out the ions beyond the cell.", "light": "Missed. All 16 energies were too low, by 0.45 eV on average (17%; DD-r²SCAN's missed by 12% and HISS's by 11%) and by up to 1.3 in ZnO, though changes over 0.2 eV within a host all had the right sign. Ten widths in GaN were within 11% on average, but their order was unreliable.", "cross_sections": "Missed badly. 30 of 44 got a value. The 16 that release under three times their relaxation energy were off by a median factor of 10, and by up to 10⁵. The other 14 were off by a median factor of about 6,000, and by up to 10¹⁰ or more, nearly all too low, as were all 7 at attractive centres.", "barriers": "Missed. The cross-sections' own had a value for only 11, which missed by 0.02 eV on average, or as much as their size. Of the 16 classical barriers on the curves, 8 were under 0.1 eV, and the rest were 0.12 to 2.3 eV. So a high barrier or a small cross-section here doesn't show that the real capture is slow."}, "known_error": "A random sample, of 69 levels of 25 defects, was repeated in HSE06 in a cell about twice as large, at one k-point. In gaps over 2 eV the levels moved by 0.3% of the gap on average, the relaxation energies by 1.5% of their mean and the barriers by 5% of theirs. In narrower gaps those were 1.3%, 7% and 27%, the last mostly in a few cases. Cross-sections typically moved under twofold, but at worst by over 10⁵ (in Ge). By the later, fuller set of those repeats, about one in nine distances between the minima, and one in seven Huang–Rhys factors, moved by 10% or more. Searching 26 crossings in all coordinates changed their barriers by about 20% of their mean, and lowered 5 by over 0.1 eV. In a small cell, VASP's HSE06 repeated 172 sums of the two relaxation energies to 0.3% of their mean in the wider gaps, and to 0.5% in the narrower. In one more it ended in another electronic state, and was 55% higher. A barrier that rests on an extended curve is rough. Searching 61 defects again, with three times the random moves, found a lower state at 7 of their 183 stable charges (4%).", "definitions": "Q is the mass-weighted distance along the straight line from the higher charge's minimum (x = 0) to the lower's (x = 1). A charge's relaxation energy is its energy at the other's structure above its own minimum. Its phonon energy is from the cell's curvature along Q about that minimum, and its Huang–Rhys factor counts the phonons in its relaxation. A barrier on the curves is the least classical energy at which the two states meet, with the carrier at its band's edge. Tunnelling or a crossing off the line can make a real activation energy far lower, and a repulsive centre's field adds to it. Marcus's is (released − λ)²/4λ, for the mean relaxation energy λ, where the two are within twofold. A capture is inverted if it releases more than the final charge's relaxation energy. Light's energies are vertical ones, between the level and that band's edge. They're given where they lie in the gap and both charges keep the carrier on the defect, and don't show that it glows. A width is at half height, for a Gaussian. It takes one vibration along the line for all those in the cell, and so is narrower than they would give wherever soft and stiff ones both take part. A cross-section is for direct capture by many phonons alone, into one final structure, and is the coefficient over √(3kT/m), with the density-of-states mass. It leaves out capture through excited or hydrogen-like states, other vibrations, Auger capture and light, so a real one can be far larger. The carrier is taken to be in its band, though many oxides trap holes by themselves. A host's atom between the sites, with an empty site beside it, has sometimes just swung aside by about 1 Å, with its bonds whole. A small v is a vacancy.", "notes_with_values_in_HSE06_unless_they_name_another_method": ["In this host HSE06 traps a hole with no defect, about 0.11 eV from its band's edge. So a defect binds one only by as much as its level is deeper than that.", "Some of these results are doubtful; see the notes after them."], "band_gap_eV": {"HSE06": 5.72, "DD-r²SCAN": 6.58, "HISS": 6.58, "r²SCAN": 4.59}, "level_above_valence_band_eV": {"HSE06": 1.43, "DD-r²SCAN": 1.6, "HISS": 1.9, "r²SCAN": 0.39}, "distance_between_the_minima_u½Å": {"HSE06": 5.64, "DD-r²SCAN": 5.64, "HISS": 5.65, "r²SCAN": 5.51}, "longest_move_of_an_atom_Å": {"HSE06": 0.87, "DD-r²SCAN": 0.86, "HISS": 0.87, "r²SCAN": 0.87}, "part_of_each_relaxation_energy_from_ions_beyond_the_cell_eV": 0.28, "states": [{"charge": 1, "net_spin_μB": 0, "structure_in_HSE06": "One Ta lies on a 7-fold site of Hf, with 7 O at 1.88 to 2.25 Å. One Mg lies on a 7-fold site of Hf, with 7 O at 2.02 to 2.31 Å. Those two atoms are 3.80 Å apart. Of the host's other atoms, these have drawn together: O–O from 2.79 to 1.46 Å. Of the host's other atoms, these have drawn apart: Hf–O from 2.14 to 3.05 Å.", "relaxation_is_a_rough_one_from_an_extended_curve_in": "HSE06, HISS and r²SCAN", "relaxation_energy_eV": {"HSE06": 2.84, "DD-r²SCAN": 2.78, "HISS": 3.66, "r²SCAN": 2.37}, "phonon_energy_meV": {"HSE06": 82, "DD-r²SCAN": 81, "HISS": 90, "r²SCAN": 72}, "Huang_Rhys_factor": {"HSE06": 35.0, "DD-r²SCAN": 34.0, "HISS": 41.0, "r²SCAN": 32.0}}, {"charge": 0, "net_spin_μB": 1, "structure_in_HSE06": "One Ta lies on a 7-fold site of Hf, with 7 O at 1.87 to 2.26 Å. One Mg lies on a 7-fold site of Hf, with 7 O at 2.08 to 2.52 Å. Those two atoms are 3.78 Å apart.", "relaxation_energy_eV": {"HSE06": 4.07, "DD-r²SCAN": 4.4, "HISS": 4.3, "r²SCAN": 3.89}, "phonon_energy_meV": {"HSE06": 33, "DD-r²SCAN": 35, "HISS": 36, "r²SCAN": 31}, "Huang_Rhys_factor": {"HSE06": 120.0, "DD-r²SCAN": 120.0, "HISS": 110.0, "r²SCAN": 120.0}}], "electron_capture": {"reaction": "Mg_Hf–Ta_Hf(+1) + e⁻ → Mg_Hf–Ta_Hf(0)", "centre": "attractive", "energy_released_eV": {"HSE06": 4.29, "DD-r²SCAN": 4.98, "HISS": 4.68, "r²SCAN": 4.2}, "barrier_rests_on_an_extended_curve_in": "HSE06, DD-r²SCAN, HISS and r²SCAN", "barrier_on_the_curves_eV": {"HSE06": 0.0, "DD-r²SCAN": 0.02, "HISS": 0.0, "r²SCAN": 0.01}, "Marcus's_barrier_eV": {"HSE06": 0.05, "DD-r²SCAN": 0.14, "HISS": 0.03, "r²SCAN": 0.09}, "emitted_light_eV": {"HSE06": 0.23, "DD-r²SCAN": 0.58, "HISS": 0.38, "r²SCAN": 0.31}, "no_cross_section": "No usable electron–phonon coupling was obtained."}, "hole_capture": {"reaction": "Mg_Hf–Ta_Hf(0) + h⁺ → Mg_Hf–Ta_Hf(+1)", "centre": "neutral", "energy_released_eV": {"HSE06": 1.43, "DD-r²SCAN": 1.6, "HISS": 1.9, "r²SCAN": 0.39}, "Marcus's_barrier_eV": {"HSE06": 0.3, "DD-r²SCAN": 0.28, "HISS": 0.27, "r²SCAN": 0.6}, "absorbed_light_that_frees_the_carrier_eV": {"HSE06": 5.49, "DD-r²SCAN": 6.0, "HISS": 6.2, "r²SCAN": 4.27}, "doubts_on_the_cross_section": "The coupling was taken at a minimum beyond the stretch over which the curves follow one orbital, so it may be another orbital's.", "direct_multiphonon_cross_section_at_300_K_cm²": {"HSE06": 4.8e-23, "DD-r²SCAN": 5.2e-23, "HISS": 1.4e-24, "r²SCAN": "under 1e-24"}, "its_range_among_the_hybrids_in_decades": 1.6, "in_HSE06": {"coupling_eV_per_u½Å": 0.054, "coupling_taken_at": "Mg_Hf–Ta_Hf(+1)", "Sommerfeld_factor_at_300_K": 1.0, "coefficient_at_300_K_cm³_per_s": 3.2e-16, "cross_section_cm²": {"150 K": "under 1e-24", "450 K": 2.9e-20}, "its_activation_energy_near_300_K_eV": 0.48}}, "agreement_between_methods": {"the_level_lies": {"in the gap's lower half": "HSE06, DD-r²SCAN, HISS and r²SCAN"}, "the_lower_barrier_on_the_curves_is": {"the electron's": "HSE06, DD-r²SCAN, HISS and r²SCAN"}, "the_electron's_capture_is": {"inverted": "HSE06, DD-r²SCAN, HISS and r²SCAN"}, "the_hole's_capture_is": {"not inverted": "HSE06, DD-r²SCAN, HISS and r²SCAN"}, "range_of_λ_among_the_hybrids_as_percent_of_its_mean": 14}, "atoms_in_HSE06": {"orbital_that_takes_the_carrier": "By Löwdin's projections at x = 0.5 and one k-point, which can make like atoms differ, it has 44% on O5 (mostly p) and 32% on O9 (mostly p), and 4% on the half of the atoms that is furthest from the defect.", "bonds_and_near_distances_that_change_most_Å_from_+1_to_0": ["O9–O5 1.460 → 2.714", "Hf3–O5 3.048 → 2.231", "Hf2–O9 2.221 → 2.008", "O13–Mg1 2.305 → 2.518", "Hf1–O9 2.187 → 2.002", "Hf2–O16 2.173 → 2.305"], "columns": "atom | place at x = 0, in Å from the defect's middle | move to x = 1, in Å | moments at x = 0 and 1, in μB | Bader charges likewise", "nearest_atoms": ["Ta1 | 1.48 -1.18 -0.21 | 0.01 0.01 0.01 | 0.00 0.00 | 3.09 3.08", "Mg1 | -1.48 1.18 0.21 | 0.08 0.04 0.12 | 0.00 0.01 | 1.77 1.77", "O1 | 0.39 0.17 0.52 | 0.01 0.02 -0.03 | 0.00 0.01 | -1.30 -1.30", "O2 | -0.11 -2.29 -0.49 | -0.01 0.02 0.01 | 0.00 0.00 | -1.32 -1.32", "O3 | -2.06 -0.13 -1.22 | 0.01 0.03 0.02 | 0.00 0.00 | -1.44 -1.44", "O4 | 0.80 -0.57 -2.04 | 0.01 -0.01 -0.01 | 0.00 0.00 | -1.33 -1.33", "O5 | -0.24 2.80 0.34 | 0.09 -0.04 -0.87 | 0.00 0.80 | -0.77 -0.85", "O6 | 2.14 -2.60 1.12 | -0.01 0.01 0.01 | 0.00 0.00 | -1.38 -1.38", "O7 | 3.02 -0.12 -1.13 | 0.00 0.01 -0.01 | 0.00 0.00 | -1.38 -1.38", "O8 | -2.50 -0.19 1.45 | -0.01 -0.02 0.01 | 0.00 0.00 | -1.44 -1.43", "O9 | -0.35 2.37 1.73 | -0.23 -0.28 0.34 | 0.00 0.03 | -0.79 -1.37", "O10 | 2.66 -0.18 1.41 | -0.01 0.01 -0.01 | 0.00 0.00 | -1.38 -1.39", "O11 | 2.58 -2.72 -1.42 | 0.00 0.00 0.01 | 0.00 0.00 | -1.40 -1.40", "O12 | -2.94 2.52 1.28 | -0.05 -0.01 -0.04 | 0.00 0.00 | -1.43 -1.44", "O13 | -2.42 2.48 -1.44 | -0.14 0.04 -0.05 | 0.00 0.00 | -1.42 -1.40", "Hf1 | 1.16 0.92 2.37 | -0.11 0.05 0.02 | 0.00 0.00 | 2.77 2.77", "Hf2 | -1.86 3.59 2.80 | 0.06 -0.09 -0.01 | 0.00 0.00 | 2.78 2.77", "Hf3 | -1.05 3.60 -2.49 | 0.04 -0.03 0.07 | 0.00 0.00 | 2.75 2.77", "O14 | 0.19 2.04 -3.02 | 0.03 0.00 -0.02 | 0.00 0.06 | -1.37 -1.34", "Hf4 | 1.56 3.99 -0.11 | 0.03 0.02 -0.10 | 0.00 0.01 | 2.77 2.76", "O15 | -0.98 2.72 4.52 | -0.08 0.14 0.19 | 0.00 0.00 | -1.37 -1.36", "O16 | -2.88 5.07 4.02 | -0.02 0.03 0.02 | 0.00 0.00 | -1.41 -1.41"]}, "curves_in_HSE06": {"columns": "x | Q in u½Å | the cell's energy in eV above its own minimum, of Mg_Hf–Ta_Hf(+1) | of Mg_Hf–Ta_Hf(0). Brackets mark a point that the curve leaves out, as one charge's electrons are changing their state there or before it, and a dash one that wasn't obtained.", "points": ["-0.26 | -1.46 | 2.663 | –", "-0.21 | -1.16 | 1.451 | –", "-0.15 | -0.83 | 0.631 | –", "-0.10 | -0.57 | 0.267 | (4.123)", "0.00 | 0.00 | 0.000 | (3.781)", "0.12 | 0.70 | 0.248 | 2.630", "0.25 | 1.41 | 0.765 | 1.624", "0.38 | 2.11 | 1.334 | 0.983", "0.50 | 2.82 | 1.825 | 0.603", "0.62 | 3.52 | 2.154 | 0.377", "0.75 | 4.23 | 2.299 | 0.212", "0.88 | 4.93 | (2.331) | 0.064", "1.00 | 5.64 | (2.332) | 0.000", "1.19 | 6.71 | (2.479) | 0.178", "1.35 | 7.59 | (2.856) | 0.620", "1.51 | 8.51 | (3.604) | 1.430", "1.67 | 9.39 | (4.786) | 2.645"]}, "host_crystal": {"primitive_cell_Å": ["5.1136 0.0000 -0.0068", "0.0000 5.1816 0.0000", "-0.8647 0.0000 5.2237"], "supercell_matrix": [[-1, 2, -1], [1, 2, 1], [2, -1, -1]], "nearest_image_Å": 12.4, "means_over_directions_in_r²SCAN": {"optical_permittivity": 4.55, "static_permittivity": 17.6, "mean_longitudinal_optical_phonon_meV": 83}, "masses_of_one_band_and_valley_in_HSE06": {"electron": {"density_of_states": 1.6, "harmonic_mean": 1.3}, "hole": {"density_of_states": 3.1, "harmonic_mean": 2.7}}}, "notes_on_the_results": {"notes_with_values_in_HSE06_unless_they_name_another_method": ["At the other charge's structure Mg_Hf–Ta_Hf(+1) has a lower electronic state than the one whose values are given: by 1.12 eV in DD-r²SCAN (net spin 0 μB).", "Mg_Hf–Ta_Hf(0) is never the lowest charge (a negative U), by at least 0.28 eV: +1 and -1 are equal at 1.13 eV from the valence band's edge.", "In HSE06, DD-r²SCAN, HISS and r²SCAN the carrier changes its orbital on the defect between the minima. The curves keep to one orbital, so barriers beyond that change are less sure.", "In HSE06, DD-r²SCAN, HISS and r²SCAN an atom moves by over 0.6 Å, so one straight vibration describes the change only roughly.", "In DD-r²SCAN the relaxation energy of Mg_Hf–Ta_Hf(+1) is from a calculated point that the curves leave out, where the carrier has partly spread. The extended curve passes above it, at 3.08 eV, since the spreading lowers that point and the extension can overshoot."]}, "run_times": ["HSE06 relaxation and search for lower electronic states in our DFT code, 3 runs (144 atoms): 41 to 70 s each on one H100.", "HSE06 in our DFT code: both charges' relaxations, the points of both curves, and the searches for lower electronic states (144 atoms): 353 s on one H100.", "HSE06 relaxation of the perfect supercell, and band edges in the primitive cell, in our DFT code (144 atoms): 19 s on one H200.", "HSE06 electron–phonon couplings with the band edges in our DFT code (144 atoms): 78 s on one H100.", "DD-r²SCAN in our DFT code: both charges' relaxations, the points of both curves, and the searches for lower electronic states (144 atoms): 451 s on one H100.", "DD-r²SCAN relaxation of the perfect supercell, and band edges in the primitive cell, in our DFT code (144 atoms): 17 s on one H200.", "HISS in our DFT code: both charges' relaxations, the points of both curves, and the searches for lower electronic states (144 atoms): 558 s on one H100.", "HISS relaxation of the perfect supercell, and band edges in the primitive cell, in our DFT code (144 atoms): 49 s on one H200.", "r²SCAN in our DFT code: both charges' relaxations, the points of both curves, and the searches for lower electronic states (144 atoms): 1,356 s on 32 vCPUs (Intel Xeon 6975P-C).", "r²SCAN relaxation of the perfect supercell, and band edges in the primitive cell, in our DFT code (144 atoms): 20 s on 32 vCPUs (AMD EPYC)."]}